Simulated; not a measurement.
{"formula": "Y3Rh9Sn3Si2", "space_group": "P-62m", "property": "optical response and colour of a metal", "method": {"name": "r²SCAN", "program": "dft", "known_error": "In our tests on 21 metals, its reflectance near 633 nm missed the measured one by 4 percentage points in the median, but by 19 to 28 in copper, TiN and AuAl₂, and in an earlier test by 38 in VN."}, "notes": ["The spectrum is that of independent particles, without local fields or spin–orbit coupling. The free electrons' damping isn't calculated, but taken as 0.1 eV. The transitions between bands are smeared by 0.1 eV, and their lifetimes, which would smooth peaks and dips, are left out.", "A reflectance is a flat surface's at normal incidence, and the colour is that of its mirror reflection in daylight. They and ε are means over polarisations. The film is free-standing and has that mean ε, and the sunlight is AM1.5G. The sphere is far smaller than the wavelength, and a value for a range is a mean over photon energy.", "The lowest plasmon is taken as the first energy at which ε₁ rises through zero with an ε₂ under 2, or under 5 if that zero is sharp. The strongest peak of energy loss can lie far higher. Over 8 eV ε₁ often grazes zero, so the plasmon can be many eV wide, and another zero could have counted. Its energy hasn't been tested against measurement."], "structure": {"cell": {"a": 9.755, "c": 3.484}, "sites": [["Y", "3f", 0.3989, 0, 0], ["Rh", "3g", 0.1636, 0, 0.5], ["Rh", "6k", 0.1847, 0.7018, 0.5], ["Sn", "3f", 0.7596, 0, 0], ["Si", "2c", "1/3", "2/3", 0]], "relaxed_in": "r²SCAN", "starting_structure": "a calculated one from the Materials Cloud three-dimensional crystals database, as copied in the data set Massive Atomic Diversity"}, "values": {"unscreened_plasma_energy_of_free_electrons_eV": 2.42, "least_unscreened_plasma_energy_over_polarisations_eV": 1.37, "polarisation_of_plasmon_and_onset": "along c", "lowest_plasmon_eV": 18.33, "interband_onset_eV": null, "reflectance_percent": {"450 nm": 48, "550 nm": 54, "633 nm": 54, "650 nm": 54}, "permittivity_at_633_nm": {"ε1": 0.78, "ε2": 20}, "interband_ε2": {"0.5 eV": 55, "0.75 eV": 38, "1 eV": 46, "1.25 eV": 36, "1.5 eV": 25, "2 eV": 20, "3 eV": 11, "5 eV": 11}, "colour_CIELAB": {"L*": 78, "a*": 0, "b*": 6, "C*": 6}, "sunlight_absorbed_by_an_opaque_piece_percent": 44, "daylight_through_a_10_nm_film_percent": 26, "width_of_hyperbolic_range_eV": 0.0, "absorption_of_a_small_sphere_in_water_um2_per_um3": {"400 to 700 nm": 16, "700 to 1350 nm": 4.5}, "mean_interband_ε2_from_800_to_2500_nm": 39}, "ground_state": {"method": "r²SCAN", "program": "dft", "energy_above_hull_meV_per_atom": 0, "magnetic_order": "none"}, "notes_on_the_results": {"notes": ["The free electrons' plasma energy is 2.42 eV (1.4 across c and 3.7 along c). The plasmon is given for light polarised along c, where the crystal conducts best. That polarisation's ε₁ first rises through zero at 0.68 eV, but with an ε₂ of 50 that is too damped to count as a plasmon. The lowest zero that is sharp, or has little loss, is the plasmon at 18.33 eV.", "For light polarised along c, the ε₂ of the transitions between bands is already over 1 at 0.3 eV, the lowest energy that is looked at, so no onset is given. A clear window, in which it stays under 1 just above the plasmon, is looked for only where the plasmon lies under 5 eV.", "At 633 nm, by axis, ε is 4.8 + 20i across c and −7.2 + 21i along c. Depending on the polarisation, it reflects 50% across c and 62% along c, a contrast of 12 points.", "The absorption of a small sphere of it in water has no strong, clear peak between 0.5 and 5 eV, but rises to 43 μm² per μm³ by 5 eV. The sphere's plasmon needs ε₁ near −3.5 and a small ε₂.", "From 1.11 eV to 3.05 eV, ε₁ is negative for one polarisation and positive for another, and that is the widest of several such stretches. But to count as hyperbolic it has to be larger in size than ε₂ in both, and no such range is 0.05 eV wide. Within that stretch it comes nearest at 1.92 eV, where ε is 4.9 + 20i across c and −6.7 + 22i along c."]}, "run_times": {"this_property": ["r²SCAN single point with independent-particle optics (17 atoms, 325 k-points, 145 empty bands): 70 min on 16 vCPUs (AMD EPYC)."]}}